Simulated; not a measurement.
{"formula": "HoAu3", "space_group": "Pmmn", "property": "relaxed structure and ground state", "method": {"name": "PBE0", "program": "our DFT code", "in_general": "The crystal is relaxed with density functional theory in our DFT code, a plane-wave PAW code, using PBE0, a hybrid functional with a quarter of exact exchange, with spin. DFT starts from a learned potential's guess (PET-MAD or PET-OMat) where that lies near the starting structure, and from the starting structure too where the guess goes far. A few collinear magnetic orders are tried wherever a moment survives, and the relaxation keeps the starting symmetry unless such an order lowers it. All this is at 0 K, for perfectly ordered crystals, without zero-point energy, spin–orbit coupling, a Hubbard U or long-range dispersion forces. Here r²SCAN relaxes each crystal first and searches its magnetic orders. PBE0 then relaxes it again on a coarser k-mesh, and its energy is corrected to the usual mesh by the change that r²SCAN shows between the two. In HSE06, where we tested it, that leaves an error of about 2 meV per atom in an insulator, and up to 20 in a metal. Where both functionals give a crystal no moments and a gap of over 0.15 eV, and r²SCAN shows that the coarser mesh displaces its structure, that is corrected in the same way.", "caveats": ["Holding 4f in the core can leave false steps in formation energy against La and Lu, which keep it in the valence. We haven't measured them in PBE0. A frozen 4f shell overstates the lanthanides' contraction. In our r²SCAN tests against measured cells, insulators' volumes were typically 2% too large with Pr or Nd and 1 to 2% too small with Dy to Tm, against 0.5% too large with Y, La or Lu.", "Our PAW files hold the 4f electrons of Ho in the core, as those of a trivalent ion, so its 4f moments and levels are left out unless a method treats that shell by name."]}, "notes": ["Ho is calculated as trivalent, with its 4f electrons held in the core, so their moment and levels are left out. Its PAW file is pslibrary's, regenerated by Quantum ESPRESSO 7.5's atomic code with an added f projector that was set by agreement with VASP.", "Holding 4f in the core can leave false steps in formation energy against La and Lu, which keep it in the valence. We haven't measured them in PBE0. A frozen 4f shell overstates the lanthanides' contraction. In our r²SCAN tests against measured cells, insulators' volumes were typically 2% too large with Pr or Nd and 1 to 2% too small with Dy to Tm, against 0.5% too large with Y, La or Lu.", "PBE0 began from r²SCAN's result, and ran on a coarser k-mesh. Its energy is corrected to the usual mesh by the change that r²SCAN shows between the two, which in a metal leaves it uncertain by 5 to 20 meV per atom."], "values": {"volume_Å3_per_atom": 19.59, "density_g_per_cm3": 16.02, "band_gap_eV": 0.0, "magnetic_order_without_4f_moments": "none"}, "structure": {"origin_choice": 2, "cell": {"a": 5.003, "b": 6.15, "c": 5.092}, "sites": [["Ho", "2a", 0.25, 0.25, 0.154], ["Au", "2b", 0.25, 0.75, 0.1653], ["Au", "4e", 0.25, -0.0076, 0.6589]], "relaxed_in": "PBE0", "starting_structure": "a measured one from the Crystallography Open Database", "before_relaxation": {"space_group": "Pmmn", "origin_choice": 2, "cell": {"a": 4.966, "b": 6.06, "c": 5.086}, "sites": [["Ho", "2a", 0.25, 0.25, 0.155], ["Au", "2b", 0.25, 0.75, 0.155], ["Au", "4e", 0.25, 0, 0.655]]}}, "measured": ["Measured at an unlisted temperature: a = 4.966 Å, b = 6.060 Å and c = 5.086 Å (McMasters et al., Journal of the Less Common Metals, 1971; COD 1510499). The relaxed volume is 2.4% larger. In the measured cell, the relaxed fractional coordinates put every atom within 0.06 Å of its measured place."], "notes_on_the_results": {"notes": ["Relaxed HoAu₃: space group Pmmn, 8 atoms in the primitive cell, 19.59 Å³ per atom, 16.02 g/cm³", "Neighbours: Ho has 12 Au at 2.98 to 3.08 Å [anticuboctahedron]. Au1 has 8 Au (2 at 2.92, 2 at 2.98 and 4 at 3.09 Å) and 4 Ho (2 at 2.98 and 2 at 3.08 Å) [anticuboctahedron]. Au2 has 8 Au at 2.92 to 3.17 Å and 4 Ho (1 at 2.98, 1 at 3.02 and 2 at 3.06 Å) [anticuboctahedron].", "Formation energy: −0.737 eV per atom, from hcp Ho (space group P6_3/mmc, with weak ferrimagnetic 5d moments in PBE0) and fcc Au (space group Fm-3m).", "Magnetism: no moments. Ho's 4f moment is left out, since its 4f electrons are held in the core. No lower state with moments came from a search in r²SCAN.", "r²SCAN had relaxed the crystal to 19.49 Å³ per atom.", "Band gap (PBE0): none, so it is a metal."]}, "run_times": {"this_calculation": ["Our DFT code, r²SCAN single point, 7 runs (8 atoms): from 7 s (72 k-points, spin-polarised) to 21 s (588 k-points) on 4 vCPUs (AMD EPYC), summing to 85 s.", "Our DFT code, r²SCAN relaxation, 2 runs (8 atoms): 7 s (240 k-points, 5 steps) and 13 s (588 k-points, 6 steps) on 16 vCPUs (AMD EPYC).", "Our DFT code, PBE0 relaxation (8 atoms, 72 k-points, 4 steps): 2.5 min on 16 vCPUs (AMD EPYC).", "Together these used 50 vCPU-minutes."]}}